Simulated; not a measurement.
{"formula": "Tl2V8O21", "space_group": "C2/m", "property": "electronic permittivity and Born charges", "method": {"name": "HSE06 perturbation theory, with the ions held, on the structure from r²SCAN", "program": "dft", "known_error": "In our tests of HSE06 on 19 crystals without moments, the electronic permittivity was typically 2% from the measured one, and at worst 35% too low."}, "notes": ["The indices and the reflectance, at normal incidence, hold well below the gap and above the vibrations, and the polarisability is by Clausius and Mossotti's relation. A single permittivity is a mean over directions, and the single index and the reflectance follow from the mean electronic permittivity. The principal indices are listed lowest first, and the birefringence is their spread.", "Tensors have x along a and y in the plane of a and b, and a Born tensor is that of the atom at its site's listed position, with a row for each direction of the field. An element's sites are numbered in the structure's order.", "The values leave out spin–orbit coupling.", "The remaining notes are on the crystal's structure and ground state.", "The gap in r²SCAN is typically 20 to 30% too narrow, by our tests."], "caution": "Some of these results are doubtful; see the notes after them.", "values": {"electronic_permittivity": 5.07, "refractive_index": 2.25, "principal_refractive_indices": [2.103, 2.196, 2.442], "birefringence": 0.339, "reflectance_below_the_gap": 0.148, "electronic_polarisability_Å3_per_formula_unit": 55.8, "electronic_permittivity_tensor": [[4.43, 0, 0.01], [0, 5.97, 0], [0.01, 0, 4.82]], "born_charges_e": [{"site": "Tl", "mean": 2.11, "tensor": [[2.6, 0, 0.13], [0, 1.43, 0], [0.12, 0, 2.31]]}, {"site": "V1", "mean": 6.2, "tensor": [[6.08, 0, -1.79], [0, 7.4, 0], [-0.92, 0, 5.11]]}, {"site": "V2", "mean": 4.7, "tensor": [[3.2, 0, -0.3], [0, 5.55, 0], [-0.77, 0, 5.35]]}, {"site": "V3", "mean": 6.46, "tensor": [[2.86, 0, 0.47], [0, 10.17, 0], [0.61, 0, 6.35]]}, {"site": "V4", "mean": 4.93, "tensor": [[4.85, 0, 1.33], [0, 6.33, 0], [0.87, 0, 3.61]]}, {"site": "O1", "mean": -3.02, "tensor": [[-5.12, 0, 3.64], [0, -1.33, 0], [2.71, 0, -2.62]]}, {"site": "O2", "mean": -1.71, "tensor": [[-1.11, 0, -0.27], [0, -0.81, 0], [-0.74, 0, -3.21]]}, {"site": "O3", "mean": -1.59, "tensor": [[-1.55, 0, -1.25], [0, -0.89, 0], [-1.6, 0, -2.32]]}, {"site": "O4", "mean": -2.57, "tensor": [[-1.52, 0, 0.39], [0, -1.63, 0], [0.51, 0, -4.56]]}, {"site": "O5", "mean": -2.83, "tensor": [[-1.48, 0, -0.53], [0, -5.35, 0], [-0.13, 0, -1.67]]}, {"site": "O6", "mean": -2.78, "tensor": [[-3.35, 0, -1.09], [0, -1.52, 0], [-0.98, 0, -3.47]]}, {"site": "O7", "mean": -1.19, "tensor": [[-1.94, 0, 0.41], [0, -0.52, 0], [0.62, 0, -1.11]]}, {"site": "O8", "mean": -2.36, "tensor": [[-1.62, 0, 0.5], [0, -4.63, 0], [0.81, 0, -0.84]]}, {"site": "O9", "mean": -3.65, "tensor": [[-1.07, 0, -0.18], [0, -8.29, 0], [-0.21, 0, -1.57]]}, {"site": "O10", "mean": -3.01, "tensor": [[-1.74, 0, -0.69], [0, -6.01, 0], [-0.27, 0, -1.27]]}, {"site": "O11", "mean": -1.2, "tensor": [[-1.65, 0, 1.04], [0, -0.56, 0], [0.71, 0, -1.4]]}]}, "structure": {"cell": {"a": 15.276, "b": 3.547, "c": 14.994, "beta": 90.26}, "sites": [["Tl", "4i", 0.4738, 0, 0.6869], ["V", "4i", 0.0912, 0, 0.927], ["V", "4i", 0.1702, 0, 0.5246], ["V", "4i", 0.1915, 0, 0.732], ["V", "4i", 0.3114, 0, 0.9273], ["O", "2a", 0, 0, 0], ["O", "4i", 0.0485, 0, 0.8291], ["O", "4i", 0.0951, 0, 0.45], ["O", "4i", 0.1173, 0, 0.6267], ["O", "4i", 0.1941, 0, 0.034], ["O", "4i", 0.2153, 0, 0.8601], ["O", "4i", 0.2858, 0, 0.6882], ["O", "4i", 0.2894, 0, 0.4701], ["O", "4i", 0.3358, 0, 0.2577], ["O", "4i", 0.3816, 0, 0.0472], ["O", "4i", 0.388, 0, 0.8568]], "relaxed_in": "r²SCAN", "starting_structure": "a calculated one from the Materials Project"}, "ground_state": {"method": "r²SCAN", "program": "dft", "energy_above_hull_meV_per_atom": 10, "magnetic_order": "none"}, "notes_on_the_results": {"notes": ["Those differ slightly, which adds to the error of any difference between the runs, and can by itself fail a check.", "The field's k-mesh was a little too coarse. So HSE06's response is corrected by two thirds of the change that r²SCAN shows from that mesh to a converged one, since HSE06's electronic permittivity changed by about that share in our tests. Uncorrected, the mean electronic permittivity is 5.02.", "Where the gap without exact exchange is narrow or closed, as it is here, HSE06's electronic permittivity can be far off.", "The structure's stability wasn't tested in HSE06. In r²SCAN a vibration at Γ is imaginary, at 210i cm⁻¹."]}, "run_times": {"this_property": ["HSE06 single point (31 atoms, 15 k-points): 24 s on 16 vCPUs (Intel Xeon).", "HSE06 DFPT permittivity and Born charges with their ground state (31 atoms, 15 k-points): 24 min on 32 vCPUs (Intel Xeon).", "r²SCAN DFPT permittivity and Born charges with their ground state (31 atoms, 15 k-points): 3.4 min on 16 vCPUs (Intel Xeon).", "r²SCAN DFPT permittivity and Born charges with their ground state (31 atoms, 48 k-points, further k-points of its own for the field's response): 88 s on 16 vCPUs (Intel Xeon).", "Together these used 14 vCPU-hours."]}}